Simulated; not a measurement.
{"formula": "Ca2ZrVO6", "space_group": "P2_1/c", "property": "magnetic ordering temperature, exchange couplings and magnons", "method": {"name": "r²SCAN+U (U = 1 eV on V) fit to collinear orders' energies, with a classical Monte Carlo", "program": "The DFT code and UppASD 6.0.2", "known_error": "On oxides and fluorides with a U it was mostly too low, and came within a quarter of the measured ordering temperature for 7 of 9 in our first test but only 1 of 11 in a second, where it gave 0.1 to 2 times the measured one, and it was far too high for a ferromagnetic iodide."}, "notes": ["The couplings are from the energies of collinear orders, with the relaxed crystal held. 17 runs were made, in cells of up to 40 atoms. The k-meshes have 36 to 72 points.", "The Curie–Weiss temperature is much rougher than an ordering temperature, and can have the wrong sign where couplings compete.", "A coupling's neighbours are the number of such pairs that an atom of its first site has, on average.", "With the same couplings, quantum spins S would have mean-field and Curie–Weiss temperatures (S + 1)/S times as large as these classical ones.", "With a U the couplings and magnons may still be too strong. Classical spins order too low, which can hide that in the temperature.", "The remaining notes are on the crystal's structure and ground state.", "r²SCAN+U can choose the wrong magnetic order, or give one to a crystal that really has none.", "A U can give moments to a compound with one d electron that really has none, as it does the metal SrVO₃, and VO₂, whose ions really pair."], "caution": "Some of these results are doubtful; see the notes after them.", "structure": {"cell": {"a": 5.444, "b": 5.554, "c": 9.528, "beta": 124.72}, "sites": [["Ca", "4e", 0.2596, 0.0469, 0.7493], ["Zr", "2a", 0, 0, 0], ["V", "2d", 0.5, 0, 0.5], ["O", "4e", 0.1685, 0.0284, 0.2569], ["O", "4e", 0.2578, 0.6984, 0.0478], ["O", "4e", 0.3579, 0.2194, 0.0457]], "relaxed_in": "r²SCAN+U (U = 1 eV on V)", "starting_structure": "a calculated one from the Alexandria database"}, "values": {"curie_temperature_K": 19, "mean_field_temperature_K": 27, "curie_weiss_temperature_K": 27, "model_keeps_the_order": true, "magnon_bandwidth_meV": 32, "spin_wave_stiffness_meV_Å2": 52, "exchange_stiffness_pJ_per_m": 0.18, "mean_spins_with_what_they_induce_μB": {"V": 1.0}, "chief_couplings": [{"pair": "V–V", "distance_Å": 5.44, "neighbours": 2, "J_meV": 0.22}, {"pair": "V–V", "distance_Å": 5.52, "neighbours": 4, "J_meV": 1.19}, {"pair": "V–V", "distance_Å": 5.52, "neighbours": 4, "J_meV": 0.79}, {"pair": "V–V", "distance_Å": 5.55, "neighbours": 2, "J_meV": 0.14}, {"pair": "V–V", "distance_Å": 7.78, "neighbours": 2, "J_meV": -0.43}, {"pair": "V–V", "distance_Å": 7.83, "neighbours": 2, "J_meV": -0.37}]}, "ground_state": {"method": "r²SCAN+U", "program": "dft", "energy_above_hull_meV_per_atom": 26, "magnetic_order": "ferromagnetic"}, "notes_on_the_results": {"notes": ["They are fitted to E = −Σ J e·e over pairs of unit vectors, so a positive J favours parallel spins. There are 6 couplings, out to 7.8 Å, which take in those of longer bonds. The fit has no separate term for one bond within that reach, at 7.78 Å, so its coupling is either missing or taken in by others. The fit misses the energies by 0.08 meV per spin, where those energies span 8.0 meV per spin. So large a misfit could hide weak couplings that matter, so the results are rough.", "All of one atom's couplings add up to: V +7.04 meV.", "In the model this order is stable against every small turn, so no spiral, canting or other order lies lower.", "The magnons are from linear spin-wave theory without anisotropy. Their stiffness is the geometric mean of three principal values that run from 38 to 84 meV Å²."]}, "run_times": {"this_property": ["r²SCAN+U single point, 17 runs (spin-polarised): from 15 s (20 atoms, 72 k-points) to 69 s (40 atoms, 54 k-points) on 16 vCPUs (AMD EPYC), summing to 11 min.", "UppASD, classical Heisenberg Monte Carlo temperature scan with the model's ground state and spin waves (2 spins and 16 couplings per cell, supercells of some thousands of spins): 15 s on 16 vCPUs (Intel Xeon).", "Together these used 3.1 vCPU-hours."]}}